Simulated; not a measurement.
{"formula": "Cu2ZnSiS4", "space_group": "Pmn2_1", "property": "band gap under pressure", "method": {"name": "r²SCAN, from cells of slightly less and more volume with the shape and atoms relaxed, at 0 K", "program": "dft", "known_error": "In our tests of r²SCAN on nine mostly stiff crystals without moments, the gap's dE/d ln V was on average 1.0 eV from the measured one and its dE/dP 7 meV per GPa, though a soft crystal's error per GPa can be many times that."}, "notes": ["The remaining notes are on the crystal's structure and ground state.", "r²SCAN puts Cu's and Ag's filled d levels too high, so such a compound's gap is typically 0.6 to 1.1 eV too narrow, and can close."], "structure": {"cell": {"a": 7.311, "b": 6.411, "c": 6.116}, "sites": [["Cu", "4b", 0.248, 0.1718, 0], ["Zn", "2a", 0, 0.3482, 0.4907], ["Si", "2a", 0, 0.6703, 0.9897], ["S", "2a", 0, 0.3554, 0.8739], ["S", "2a", 0, 0.6803, 0.3405], ["S", "4b", 0.2371, 0.8341, 0.8712]], "relaxed_in": "r²SCAN", "starting_structure": "a measured one from the Crystallography Open Database"}, "values": {"gap_slope_with_pressure_meV_per_GPa": 57.7, "gap_slope_with_log_volume_eV": -5.0, "least_direct_gap_slope_with_log_volume_eV": -5.0, "hydrostatic_bulk_modulus_GPa": 86.6}, "ground_state": {"method": "r²SCAN", "program": "dft", "energy_above_hull_meV_per_atom": 0, "band_gap_eV": 1.79, "magnetic_order": "none"}, "notes_on_the_results": {"notes": ["With 2% less and more volume (steps of 0.02 in ln V), and the shape and atoms relaxed, the pressure changes by +1.81 and −1.65 GPa, which is a bulk modulus of 86.6 GPa. Each 1% of volume changes a by 0.35%, b by 0.36% and c by 0.28%.", "The r²SCAN gap changes by +99 meV when squeezed and by −101 meV when stretched, so dE/d ln V is −5.00 eV and dE/dP is 57.7 meV per GPa.", "The gap stays direct, so the least direct gap has nearly the same slope."]}, "run_times": {"this_property": ["r²SCAN relaxation in a fixed cell, 6 runs (16 atoms, 150 k-points): from 18 s (2 steps) to 55 s (6 steps) on 16 vCPUs (AMD EPYC), summing to 3.9 min.", "r²SCAN single point with band energies, 3 runs (16 atoms, 36 k-points, bands at 47 k-points): 9 to 15 s each on 16 vCPUs (AMD EPYC), summing to 36 s.", "Together these used 71 vCPU-minutes."]}}